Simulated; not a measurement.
{"formula": "MoI2", "space_group": "Cmce", "property": "relaxed structure and ground state", "method": {"name": "r²SCANh", "program": "dft", "in_general": "The crystal is relaxed with density functional theory in a plane-wave PAW code, using r²SCANh, a hybrid of r²SCAN with a tenth of exact exchange, with spin. DFT starts from a learned potential's guess (PET-MAD or PET-OMat) where that lies near the starting structure, and from the starting structure too where the guess goes far. A few collinear magnetic orders are tried wherever a moment survives, and the relaxation keeps the starting symmetry unless such an order lowers it. All this is at 0 K, for perfectly ordered crystals, without zero-point energy, spin–orbit coupling, a Hubbard U or long-range dispersion forces. Here r²SCAN relaxes each crystal first and searches its magnetic orders. r²SCANh then relaxes it again on a coarser k-mesh, and its energy is corrected to the usual mesh by the change that r²SCAN shows between the two. That leaves an error of about 2 meV per atom in an insulator, and up to 20 in a metal. Where both functionals give a crystal no moments and a gap of over 0.15 eV, and r²SCAN shows that the coarser mesh displaces its structure, that is corrected in the same way.", "caveats": ["Spin–orbit coupling, which is left out, may narrow this gap. In our tests on 207 iodides, pooled over methods from PBE and r²SCAN to hybrids and G₀W₀, it took 0.2 eV off the gap in the median, and up to 0.5."]}, "values": {"volume_Å3_per_atom": 37.82, "density_g_per_cm3": 5.12, "formation_energy_eV_per_atom": -0.51, "band_gap_eV": 2.55, "least_direct_gap_eV": 2.55, "magnetic_order": "none"}, "structure": {"cell": {"a": 16.682, "b": 12.78, "c": 12.774}, "sites": [["Mo", "8d", 0.1122, 0, 0], ["Mo", "8f", 0, 0.0674, 0.1303], ["Mo", "8f", 0, 0.1303, 0.9327], ["I", "8d", 0.2824, 0, 0], ["I", "8f", 0, 0.1584, 0.3416], ["I", "16g", 0.1176, 0.0667, 0.7919], ["I", "16g", 0.1177, 0.208, 0.0667]], "relaxed_in": "r²SCANh", "starting_structure": "a measured one from the Crystallography Open Database", "before_relaxation": {"space_group": "Cmce", "cell": {"a": 15.803, "b": 12.562, "c": 12.562}, "sites": [["Mo", "8d", 0.1193, 0, 0], ["Mo", "8f", 0, 0.0654, 0.1356], ["Mo", "8f", 0, 0.1357, 0.9347], ["I", "8d", 0.2968, 0, 0], ["I", "8f", 0, 0.1505, 0.3492], ["I", "16g", 0.1233, 0.0736, 0.7915], ["I", "16g", 0.1237, 0.2086, 0.0733]]}}, "measured": ["Measured at an unlisted temperature: a = 15.803 Å, b = 12.562 Å and c = 12.562 Å (Zhurnal Neorganicheskoi Khimii 26, 1964, 1981; COD 1529547). The relaxed volume is 9.2% larger. In the measured cell, the relaxed fractional coordinates put every atom within 0.23 Å of its measured place."], "notes_on_the_results": {"notes": ["Relaxed MoI₂: space group Cmce, 36 atoms in the primitive cell, 37.82 Å³ per atom, 5.12 g/cm³", "Neighbours: Mo1, Mo2 and Mo3 have 4 Mo at 2.65 Å and 5 I at 2.78 to 2.94 Å. I1 has 1 Mo at 2.84 Å. I2 has 2 Mo at 2.94 Å (137° apart). I3 and I4 have 3 Mo at 2.78 to 2.79 Å.", "The strongest bonds, judged by their lengths, form layers, and the shortest contact between those is I–I at 4.17 Å.", "DFT ends in this structure both from the starting structure and from a learned potential's guess. Those two relaxations were in r²SCAN, from whose result r²SCANh went on.", "Formation energy: −0.510 eV per atom, from bcc Mo (space group Im-3m) and solid I₂ (space group Cmce).", "Magnetism: no moments.", "r²SCAN had relaxed the crystal to 37.90 Å³ per atom.", "Band gap (r²SCANh): 2.55 eV, direct, at a point near k = (0, 0.49, 0.4). The conduction bands are as low at the zone-boundary point k = (0.5, 0.5, 0.5), to within 0.01 eV. Spin–orbit coupling, which is left out, may narrow this gap. In our tests on 207 iodides, pooled over methods from PBE and r²SCAN to hybrids and G₀W₀, it took 0.2 eV off the gap in the median, and up to 0.5. On this structure r²SCAN's gap is 1.94 eV, and direct. Here k is in the reciprocal axes of the conventional cell."]}, "run_times": {"this_calculation": ["The learned potential PET-MAD, first guess at the structure, which DFT may not use (36 atoms): 13 s on 4 vCPUs (Intel Xeon).", "r²SCAN single point, 3 runs (36 atoms): from 17 s (32 k-points) to 21 s (8 k-points, spin-polarised) on 16 vCPUs (AMD EPYC), summing to 58 s.", "r²SCAN single point (36 atoms, 4 k-points): 47 s on 4 vCPUs (Intel Xeon).", "r²SCAN relaxation, 3 runs (36 atoms): from 23 s (32 k-points, 2 steps) to 35 s (8 k-points, 6 steps) on 16 vCPUs, summing to 86 s.", "r²SCANh relaxation (36 atoms, 4 k-points, 6 steps): 1.9 min on 32 vCPUs (Intel Xeon).", "r²SCAN single point with band energies, 4 runs (36 atoms, 8 k-points): from 13 s (bands at 6 k-points) to 59 s (bands at 30 k-points) on 16 vCPUs, summing to 2.5 min.", "r²SCANh single point with band energies (36 atoms, 4 k-points, bands at 2 k-points): 76 s on 32 vCPUs (AMD EPYC).", "Together these used 3.1 vCPU-hours."]}}